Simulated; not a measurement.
{"formula": "Y4PdPt2", "space_group": "R-3m", "property": "plasma frequency and Fermi velocity", "method": {"name": "r²SCAN", "program": "The DFT code and BoltzTraP2 26.3.1", "known_error": "In our tests on 28 metals, its plasma frequencies missed the measured ones by 13% in the median and were mostly too high, most of all in the magnets Fe and FeSn, at 1.7 and 2.6 times the measured."}, "notes": ["BoltzTraP2 interpolated the bands from 396 irreducible k-points. The sums over the Fermi surface are at 300 K, without spin–orbit coupling. The plasma frequency is Drude's, unscreened. All electrons are taken to have one mean free path λ, which isn't calculated. Correlations that make electrons heavier are left out."], "values": {"plasma_frequency_eV": 3.94, "rms_fermi_velocity_1e5_m_per_s": 4.29, "resistivity_times_mean_free_path_1e-16_ohm_m2": 14.3, "lowest_plasma_frequency_eV": 3.67, "highest_plasma_frequency_eV": 4.07, "resistivity_times_mean_free_path_along_best_axis_1e-16_ohm_m2": 13.6, "resistivity_times_mean_free_path_along_worst_axis_1e-16_ohm_m2": 15.9}, "structure": {"cell": {"a": 4.901, "c": 23.914}, "sites": [["Y", "6c", 0, 0, 0.1258], ["Y", "6c", 0, 0, 0.3758], ["Pd", "3a", 0, 0, 0], ["Pt", "6c", 0, 0, 0.2491]], "relaxed_in": "r²SCAN", "starting_structure": "a calculated one from the Alexandria database"}, "ground_state": {"method": "r²SCAN", "program": "dft", "energy_above_hull_meV_per_atom": 53, "magnetic_order": "none"}, "notes_on_the_results": {"notes": ["The plasma frequency is 4.07 eV in the ab plane and 3.67 along c, with a root mean square of 3.94. On their own k-mesh, these sums have 0.77 states per eV and atom at the Fermi level.", "The resistivity times λ is 13.6 × 10⁻¹⁶ Ω m² in the ab plane and 15.9 along c, with a harmonic mean of 14.3."]}, "run_times": {"this_property": ["r²SCAN single point with band energies, 2 runs (7 atoms, 256 k-points): 18 s (bands at 58 k-points) and 26 s (bands at 132 k-points) on 4 vCPUs (Intel Xeon).", "r²SCAN single point with band energies, 3 runs (7 atoms, 256 k-points): from 9 s to 18 s (both of those: bands at 320 k-points) on 16 vCPUs (Intel Xeon), summing to 41 s.", "BoltzTraP2, band interpolation and Boltzmann transport, 3 runs (7 atoms, 4 bands): from 3 s (58 irreducible k-points) to 3 s (396 irreducible k-points) on 4 vCPUs (AMD EPYC), summing to 9 s.", "Together these used 14 vCPU-minutes."]}}